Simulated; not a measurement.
{"formula": "Hg3Ta2(SO4)F10", "space_group": "Fdd2", "property": "refractive index and optical absorption", "method": {"name": "r²SCAN+rVV10 by independent particles, moved to HSE06's gap, without excitons, local fields, phonons or spin–orbit coupling", "program": "dft", "known_error": "In our tests on 54 crystals with direct gaps over 1.2 eV, it missed the refractive index measured below the gap by 3% on average, while Abbe numbers were about a quarter too high, and absorption near the edge was often only half the measured."}, "notes": ["Local fields would lower the index and the absorption most for light polarised perpendicular to its chains. If p, d or f levels of Hg form a band edge, spin–orbit coupling mixes them, which can shrink the spread between polarisations.", "The onsets share the error of HSE06's gap. In our tests on 25 oxides of early transition metals to which it gave 2 to 4 eV, HSE06 missed the measured gap, mostly an edge of absorption, by 0.4 eV on average, and was usually too wide.", "Coordinates of k are in the reciprocal axes of the conventional cell.", "The remaining notes are on the crystal's structure and ground state.", "In a wide-gap oxide of Ti, V, Nb, Ta, Mo or W, the gap in r²SCAN+rVV10 is typically 0 to 15% below the measured edge of absorption, by our tests."], "values": {"refractive_index_at_long_wavelengths": 1.87, "electronic_permittivity": 3.5, "refractive_index_at_589_nm": 1.96, "refractive_index_at_589_nm_by_polarisation": {"along a": 2.04, "along b": 2.06, "along c": 1.75}, "birefringence_at_long_wavelengths": 0.218, "birefringence_at_589_nm": 0.305, "abbe_number": 12, "onset_of_direct_absorption_at_1_per_μm_eV": 3.66, "onset_above_band_gap_eV": 0.01, "onset_of_direct_absorption_at_10_per_μm_eV": 3.68, "direct_absorption_at_589_nm_per_μm": 0, "efficiency_of_an_ideal_solar_cell_0.5_μm_thick_by_direct_absorption_percent": 0.7}, "structure": {"cell": {"a": 15.735, "b": 18.003, "c": 8.791}, "sites": [["Hg", "8a", 0, 0, 0], ["Hg", "16b", 0.1142, 0.1003, 0.9604], ["Ta", "16b", 0.0579, 0.3047, 0.7286], ["S", "8a", 0, 0, 0.5848], ["O", "16b", 0.041, 0.4444, 0.1801], ["O", "16b", 0.0628, 0.0365, 0.4807], ["F", "16b", 0.0446, 0.1995, 0.7323], ["F", "16b", 0.0607, 0.1848, 0.2272], ["F", "16b", 0.064, 0.3045, 0.9449], ["F", "16b", 0.0666, 0.3072, 0.5145], ["F", "16b", 0.0748, 0.4088, 0.7337]], "relaxed_in": "r²SCAN+rVV10", "starting_structure": "a calculated one from the Materials Project"}, "ground_state": {"method": "r²SCAN+rVV10", "program": "dft", "energy_above_hull_meV_per_atom": 0, "magnetic_order": "none"}, "notes_on_the_results": {"notes": ["Every transition is moved up by 0.61 eV, which makes the least direct gap 3.66 eV, as in HSE06. That is also its band gap, to within 0.02 eV.", "The transition across r²SCAN+rVV10's least direct gap, at a point near k = (0, 0, 0.22), is allowed: its Kane energy 2|p|²/m is 3.96 eV, as a mean over polarisations (5.8 along a, 6.1 along b and 0.00 along c). That is summed over the 2 transitions within about 0.03 eV of the lowest. Another strong transition lies only 0.13 eV higher, and isn't counted.", "Some polarisation reaches 1 per μm at 3.66 eV, and at 4.48 eV all of them do, a spread of 0.82 eV. By axis, it is first reached at 3.66 eV along a, 3.66 eV along b and 4.48 eV along c.", "Up to 11 eV, the mean ε₂, smoothed by 0.1 eV, has peaks of 6.7 at 3.8 eV, 1.3 at 6.2 eV and 5.8 at 8.2 eV."]}, "run_times": {"this_property": ["HSE06 single point with band energies (40 atoms, 12 k-points, bands at 5 k-points): 70 s on 16 vCPUs (AMD EPYC).", "r²SCAN+rVV10 single point with independent-particle optics (40 atoms, 32 k-points, 16-point k-mesh for the optics, 334 bands, k·p interpolation between the k-points): 77 s on 16 vCPUs (AMD EPYC).", "r²SCAN+rVV10 single point with independent-particle optics (40 atoms, 32 k-points, 1 k-point for the optics, 85 empty bands): 52 s on 16 vCPUs (AMD EPYC).", "Together these used 53 vCPU-minutes."]}}